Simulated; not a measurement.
{"formula": "MnO", "space_group": "Fm-3m", "property": "sound speeds, the Debye temperature, and rough estimates of the thermal conductivity", "method": {"name": "Christoffel's equation for sound, starting from the crystal as relaxed in MS2", "program": "VASP 6.6.1", "run_in": "MS2", "by_quantity": ["Debye temperature, longitudinal speed of sound, transverse speed of sound: MS2, from the elastic constants"], "in_general": "The elastic constants, from strained cells in the ground state's own method, give the speeds and the Debye temperature. Cahill's model gives the conductivity of a glass, and Slack's formula a rough one for the crystal, with no scattering calculated and the anharmonicity guessed from Poisson's ratio. In our test on 51 measured crystals, with r²SCAN's elastic constants, Slack's was typically off by a factor of 2.6, either way. The ground state's own program gives the stresses. Our own scripts fit the elastic constants to them, and apply the published formulas."}, "values": {"longitudinal_sound_speed_of_a_polycrystal_in_km/s": 6.55, "shear_sound_speed_of_a_polycrystal_in_km/s": 3.16, "Debye_mean_of_the_sound_speeds_in_km/s": 3.55, "highest_sound_speed_in_any_direction_in_km/s": 6.7, "lowest_sound_speed_in_any_direction_in_km/s": 2.86, "acoustic_impedance_of_a_polycrystal_in_MRayl": 36.1, "Debye_temperature_from_the_elastic_constants_in_K": 479, "least_lattice_thermal_conductivity_at_300_K_by_Cahill's_model_in_W/(m_K)": 1.21, "lattice_thermal_conductivity_at_300_K_by_Slack's_formula_in_W/(m_K)": 12.1}, "structure": {"cell": {"a": 4.408}, "sites": [["Mn", "4a", 0, 0, 0], ["O", "4b", 0.5, 0.5, 0.5]], "relaxed_in": "MS2", "starting_structure": "a measured one from the Crystallography Open Database"}, "notes_on_the_results": {"notes": ["Sound, from the elastic constants by VASP's MS2: in a polycrystal 6.55 km/s lengthwise and 3.16 in shear, from a bulk modulus of 163 GPa, a shear modulus of 55.0 GPa and a density of 5.50 g/cm³. Its acoustic impedance is 36.1 MRayl.", "The three waves' speeds in km/s are 6.37, 3.38 and 3.38 along a. Over all directions they range from 2.86 to 6.70.", "Debye temperature: 479 K, from a mean speed of 3.55 km/s, which is over the single crystal's directions and weights the slowest waves most.", "Cahill's model gives 1.21 W/(m K) at 300 K for the conductivity that its lattice would have as a glass, which is roughly the least that it could have.", "Slack's formula gives 12 W/(m K) at 300 K, for 2 atoms in the primitive cell and a Grüneisen parameter of 2.12, which is only guessed from Poisson's ratio, 0.35. No scattering of phonons was calculated."]}, "run_times": {"this_calculation": ["The learned potential PET-OMat, finite-difference Hessian to precondition DFT's relaxation, 5 runs (4 atoms): 1 s each on 4 vCPUs (AMD EPYC), summing to 5 s.", "VASP, MS2 relaxation in a fixed cell for the elastic constants, 5 runs (4 atoms, 500 k-points, spin-polarised, 1 step): 2.3 to 5.0 min each on 16 vCPUs, summing to 16 min.", "Together these used 4.3 vCPU-hours."]}}